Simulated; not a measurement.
{"property": "adsorption energy", "adsorbate": "H", "adsorbate_name": "hydrogen atom", "adsorbate_formula": "H", "surface": "bare C54-TiSi₂(001)", "series": ["Adsorption of single atoms on bare C54-TiSi₂(001), changing the element", "Adsorption of H on bare silicides and aluminides, changing the compound"], "definition": "The energy of the slab with one adsorbate, less those of the relaxed clean slab and the free adsorbate, so that a negative one means binding. It has no zero-point, thermal or spin–orbit term.", "method": "Plane-wave PAW DFT, with a dipole correction and Gaussian smearing of 0.2 eV, extrapolated to none. r²SCAN+rVV10 relaxed the slabs at a cutoff of 570 eV with a shifted 2×2 mesh, and their energies are single points with a Γ-centred 3×3 mesh. rev-vdW-DF2, vdW-DF2, optB88-vdW and RPBE each relaxed the lowest structure and its references again, with no search of its own (so a looser form may be lower in it) and with the slab scaled to its own lattice, at 510 eV (570 for vdW-DF2 and optB88-vdW). The free adsorbate is in a box, at Γ with 0.01 eV of smearing. The DFT code's cutoffs are the middle of a smooth edge, and its single points have its search for lower electronic states. The slab's runs have no spin, and that with the adsorbate was tested for a magnetic state.", "slab": "The slab was cut from the bulk crystal, with 4 atomic layers. The lowest 2 are held at the bulk's places. Its cell has 32 Ti and 64 Si, and one adsorbate on one side, which is 0.64 per nm².", "search": "The learned potential PET-MAD with D3 and another learned potential proposed poses from 128 starts and 8 further moves. DFT took a few steps in 10 trials, and went on to relax 4. The search didn't look for reactions with the surface or for sites beneath it, which may lie lower. Starts were put in contact, so a barrier may lie between the gas and a structure here.", "known_errors": "This sort of face wasn't checked against measurements. On others r²SCAN+rVV10 mostly bound small adsorbates too strongly, with mean errors of 23% for atoms, radicals and CO on bare metals, 31% for other molecules there and 41% on bare conducting compounds. Against the RPA on its own structures, on Cu, Ru, Mo and TiN, r²SCAN+rVV10 bound molecules more strongly by 0.42 eV on average (44%, in 38 cases), and atoms and radicals by 0.45 eV (12%, in 17). rev-vdW-DF2 did so by 21% and 13%. In 70 random cases, two searches that were at least as thorough as this one differed by over 0.05 eV in five (by up to 1.2 eV, or about 50%), and in a sixth only one of them found a minimum with the molecule whole. So a lower structure is missed in a few per cent or more. In 25 cases, 1.3 to 2 times the area moved the energy by 0.02 eV on average (1%), and 0.19 at most. On ten metallic faces two more held layers moved CO's and O's energies by 0.06 eV on average (2%), and by 0.13 at most.", "notes": ["This four-layer slab takes a slight (2×1) distortion, which is calculated and not a measured one.", "The energies here count from a higher, metastable form."], "adsorption_energy_eV": {"r²SCAN+rVV10": -2.59, "rev-vdW-DF2": -2.65, "vdW-DF2": null, "optB88-vdW": -2.63, "RPBE": -2.38}, "why_null": {"vdW-DF2": "The slab doesn't keep its form in that functional, where atoms of the clean one moved by up to 1.1 Å."}, "agreement": "The 4 functionals agree on the sign. They span 0.27 eV, or 10% of r²SCAN+rVV10's value.", "the_same_from_half_of_H2_eV": {"r²SCAN+rVV10": -0.25, "rev-vdW-DF2": -0.22, "vdW-DF2": null, "optB88-vdW": -0.21, "RPBE": -0.1}, "in_r²SCAN+rVV10": {"geometry": {"about": "A bond here is a distance within 0.4 Å of the sum of two covalent radii, or 0.3 Å with H.", "binding": "It is bonded to 1 Si and 1 Ti of the surface.", "bonds_to_the_surface": {"adsorbate H to surface Ti": {"ang": [1.99], "bond_index_ICOBI": [0.24]}, "adsorbate H to surface Si": {"ang": [1.66], "bond_index_ICOBI": [0.54]}}, "height_of_its_lowest_H_over_the_outermost_Si_and_Ti_ang": 1.27, "largest_move_in_the_slab_but_for_H_ang": {"Si": 0.16}, "shortest_distance_to_its_periodic_images_ang": 12.55}, "parts_of_the_energy_eV": {"straining_the_slab": 0.1, "joining_the_two_in_those_shapes": -2.69}, "rVV10's_term_within_the_whole_eV": -0.03, "bader_charges_e": {"net_on_the_adsorbate's_atoms": -0.69, "at_its_closest_bonds_before_and_after": {"surface Ti": [1.23, 1.27], "surface Si": [-0.66, -0.04]}}, "work_function_clean_and_covered_eV": [3.84, 3.87], "d_band_centre_of_the_clean_site_from_the_fermi_level_eV": {"Ti": 0.97}, "moments_muB": {"free_adsorbate": 1.0, "clean_slab": 0.0, "slab_with_the_adsorbate": 0.0, "of_which_on_the_adsorbate_by_hirshfeld": 0.0}, "vibrations": {"about": "Harmonic and unscaled. The slab is fixed. Modes against the surface are rough, and those under 100 cm⁻¹ aren't listed.", "adsorbed_per_cm": [1287, 827, 694], "change_of_zero_point_energy_on_adsorption_eV": 0.17}, "other_relaxed_structures": [{"binding": "It is bonded to 1 Si and 1 Ti of the surface.", "closest_bonds": ["adsorbate H to surface Ti, 1.99 Å", "adsorbate H to surface Si, 1.64 Å"], "energy_from_the_same_zero_eV": -2.56}, {"binding": "It is bonded to 1 Si of the surface.", "closest_bonds": ["adsorbate H to surface Si, 1.53 Å"], "energy_from_the_same_zero_eV": -2.5}], "structure": {"about": "In Å, from the slab's nearest atom, with z along the outward normal.", "cell_ang": [[12.547, 0.0, 0.0], [-1.763, 12.492, 0.0], [0.0, 0.0, 23.0]], "adsorbate": ["H 0.99 -0.53 1.22"], "nearest_atoms_of_the_slab": ["Si 0.00 0.00 0.00", "Ti 2.54 -0.69 -0.01", "Si 0.90 -3.02 -0.12", "Si 1.66 2.06 0.00", "Ti 0.38 -1.49 -2.11", "Ti -1.80 -2.36 -0.08", "Si 2.13 0.65 -2.15", "Si 3.43 -3.12 -0.09", "Ti -1.00 2.43 -0.09", "Si -2.58 0.09 -0.05"]}}, "as_the_other_functionals_relaxed_it": {"rev-vdW-DF2": {"lattice_longer_by_percent": 0.6, "bond_from_its_H_to_Ti_ang": 1.99}, "optB88-vdW": {"lattice_longer_by_percent": 1.0, "bond_from_its_H_to_Ti_ang": 2.0}, "RPBE": {"lattice_longer_by_percent": 1.3, "bond_from_its_H_to_Ti_ang": 2.02}}, "orbital_levels_from_the_vacuum_eV": {"about": "An empty level within 1.2 eV of the vacuum is left out.", "r²SCAN+rVV10": {"free_adsorbate": {"highest_filled": -7.98}}}, "runs_below": "They are those on the slab with its adsorbate, and any that ran out of memory. The references' had like inputs, and are left out with their warnings. The first steps were stopped after six on purpose, which the DFT code can call a failure.", "run_times": ["relaxations with a learned potential, and not DFT (97 atoms): 8 s on one shared H100.", "search for poses with the learned potential PET-MAD-S 1.6.0 and D3 (97 atoms): 456 s on 16 vCPUs (Intel Xeon).", "r²SCAN+rVV10 first steps from several poses in the DFT code, 3 runs (97 atoms): 358 to 646 s each on 8 vCPUs (AMD EPYC).", "r²SCAN+rVV10 relaxation, 2 runs (97 atoms): 142 to 212 s each on 8 vCPUs (AMD EPYC).", "r²SCAN+rVV10 forces at displaced structures, for vibrations, in the DFT code (97 atoms): 347 s on 8 vCPUs (AMD EPYC).", "r²SCAN+rVV10 single point (97 atoms): 828 s on 16 vCPUs (AMD EPYC).", "r²SCAN+rVV10 single point, 2 runs (97 atoms): 324 to 396 s each on 8 vCPUs (AMD EPYC).", "run in the DFT code that needed more memory: 457 s on 8 vCPUs (AMD EPYC).", "rev-vdW-DF2 relaxation (97 atoms): 174 s on 8 vCPUs (AMD EPYC).", "rev-vdW-DF2 single point (97 atoms): 127 s on 8 vCPUs (AMD EPYC).", "vdW-DF2 relaxation (97 atoms): 379 s on 8 vCPUs (AMD EPYC).", "vdW-DF2 single point (97 atoms): 170 s on 8 vCPUs (AMD EPYC).", "optB88-vdW relaxation (97 atoms): 238 s on 8 vCPUs (Intel Xeon).", "optB88-vdW single point (97 atoms): 140 s on 8 vCPUs (AMD EPYC).", "RPBE relaxation (97 atoms): 130 s on 8 vCPUs (AMD EPYC).", "RPBE single point (97 atoms): 118 s on 8 vCPUs (AMD EPYC)."]}